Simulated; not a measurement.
{"formula": "Nb4Rh", "space_group": "Fmmm", "property": "electric field gradients and quadrupole couplings", "method": {"name": "r²SCAN", "program": "dft", "known_error": "In our tests on 74 crystals, 83 quadrupole couplings of various elements lay typically 10% from the measured ones, and within 25% four times in five, though small ones can be far off."}, "notes": ["The gradients are for atoms at rest. Vzz is the tensor's principal value of largest size. A coupling is the size of eQVzz/h, for the isotope's tabulated quadrupole moment Q (Stone, IAEA, INDC(NDS)-0833, 2021). A site's number counts its element's sites in the structure's order."], "caution": "Some of these results are doubtful; see the notes after them.", "values": {"sites": {"Nb1": {"Vzz_1e21_V_per_m2": -2.74, "asymmetry": 0.19, "Vzz_axis": "along c", "isotope": "93Nb", "quadrupole_coupling_size_MHz": 21.2, "highest_NQR_line_MHz": 3.52}, "Nb2": {"Vzz_1e21_V_per_m2": 2.16, "asymmetry": 0.13, "Vzz_axis": "along b", "isotope": "93Nb", "quadrupole_coupling_size_MHz": 16.7, "highest_NQR_line_MHz": 2.78}, "Rh": {"Vzz_1e21_V_per_m2": -8.33, "asymmetry": 0.4}}}, "structure": {"cell": {"a": 3.398, "b": 4.489, "c": 22.453}, "sites": [["Nb", "8i", 0, 0, 0.197], ["Nb", "8i", 0, 0, 0.4081], ["Rh", "4a", 0, 0, 0]], "relaxed_in": "r²SCAN", "starting_structure": "a calculated one from the Materials Project"}, "ground_state": {"method": "r²SCAN", "program": "dft", "energy_above_hull_meV_per_atom": 111, "magnetic_order": "none"}, "notes_on_the_results": {"notes": ["By Löwdin's projections, Nb1's d orbitals hold 4.35 electrons, and dxy + dx²−y² − (dxz + dyz)/2 − dz² is +0.08, with z along the axis of Vzz; Nb2's d orbitals hold 4.28 electrons, and dxy + dx²−y² − (dxz + dyz)/2 − dz² is −0.11, with z along the axis of Vzz. These counts move charge from anions to cations, so they compare only between sites with like neighbours, and to about 0.03 electron. A positive imbalance makes Vzz more positive, but uneven p orbitals, which aren't counted, often outweigh it.", "At Rh, a coarser mesh of k-points may change the gradient by up to a quarter, or by 0.04 × 10²¹ V/m² where it is small."]}, "run_times": {"this_property": ["r²SCAN single point with electric field gradients (5 atoms, 4,680 k-points): 21 s on 16 vCPUs (Intel Xeon).", "r²SCAN single point with electric field gradients (5 atoms, 2,240 k-points): 19 s on 4 vCPUs (AMD EPYC).", "r²SCAN single point (5 atoms, 1,152 k-points): 13 s on 4 vCPUs (AMD EPYC).", "Together these used 7.7 vCPU-minutes."]}}